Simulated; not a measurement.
{"formula": "SmMn7O12", "space_group": "Im-3", "property": "magnetic ground state among collinear orders", "method": {"name": "r²SCAN+U (U = 1.7 eV on Mn)", "program": "our DFT code", "known_error": "On oxides and halides with a U in our tests, it told rightly whether a magnet has a net moment or is an antiferromagnet in 158 of 184, missed measured ordered moments by 0.3 μB on average, and gave an order to 10 of 11 that really have none. Its competing phases and elements may have used one too. Put on one zero, their energies agreed within 0.13 meV per atom in nine of ten, but about one magnetic run in fifty ended in another state."}, "notes": ["The moments are spins alone, and a site's is that within a sphere whose radius is about 0.4 of its atom's shortest bond.", "A label such as Mn1 counts that element's sites, in the structure's order.", "The polarisation is averaged over about 0.1 eV.", "Sm is calculated as trivalent, with its 4f electrons held in the core, so their moment and levels are left out. Its PAW file is pslibrary's, regenerated with an added f projector that was set by agreement with VASP."], "caution": "Some of these results are doubtful; see the notes after them.", "values": {"magnetic_order_without_4f_moments": "ferromagnetic", "kind_of_order_is_decided_in_this_method": false, "net_moment_without_4f_moments_μB_per_formula_unit": 28.0, "magnetisation_without_4f_moments_T": 1.58, "site_moments_without_4f_moments_μB": {"Mn1": 3.5, "Mn2": 3.49, "O": -0.03}, "spin_polarisation_at_fermi_level_percent_without_4f_moments": 100, "whole_band_gap_of_the_insulating_spin_eV": 4.15, "list_of_orders": [{"order": "parallel spins", "energy_meV_per_magnetic_atom": 0}, {"order": "spins opposed in 1/3 of the Mn1–Mn2 pairs at 3.23 Å and none of the Mn2–Mn2 pairs at 3.73 Å", "energy_meV_per_magnetic_atom": 21}, {"order": "spins opposed in 1/4 of the Mn1–Mn2 pairs at 3.23 Å and 1/3 of the Mn2–Mn2 pairs at 3.73 Å", "energy_meV_per_magnetic_atom": 58}, {"order": "spins opposed in all of the Mn1–Mn2 pairs at 3.23 Å and none of the Mn2–Mn2 pairs at 3.73 Å", "energy_meV_per_magnetic_atom": 82}]}, "structure": {"cell": {"a": 7.451}, "sites": [["Sm", "2a", 0, 0, 0], ["Mn", "6b", 0, 0.5, 0.5], ["Mn", "8c", 0.25, 0.25, 0.25], ["O", "24g", 0, 0.1742, 0.3062]], "relaxed_in": "r²SCAN+U (U = 1.7 eV on Mn)", "starting_structure": "a calculated one from the Open Quantum Materials Database"}, "ground_state": {"method": "r²SCAN+U", "program": "our DFT code", "energy_above_hull_meV_per_atom": 27}, "notes_on_the_results": {"notes": ["By their coarse meshes of k-points, the list's energies can be several meV off.", "This is the lowest state found from nine collinear starts. The list's distances and energies, per Mn, are from rougher runs with fewer k-points, on the structure relaxed from parallel spins. The list leaves out further states, from +92 up.", "The Mn ions lie on a symmetry axis and, by a rough count from the net moment, may have their d level partly filled, and no run started from a Jahn–Teller distortion that alternates from ion to ion. So r²SCAN+U could have missed a gap that needs such a distortion, or an order of the orbitals or charges.", "The electrons with a U may settle in several states, and this is the lowest that a search found in this cell.", "It is a half-metal, with its gap in the minority spin.", "The crystal comes out as a metal with its U, which suits insulators: a U favours moments, and an order of charges or orbitals that would open a gap can be missed."]}}